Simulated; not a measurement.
{"formula": "Sc2Pt2Si3", "space_group": "Cmcm", "property": "electric field gradients and quadrupole couplings", "method": {"name": "r²SCAN", "program": "dft", "known_error": "These runs use's own PAW data, which differ from the ground state's."}, "notes": ["The gradients are for atoms at rest. Vzz is the tensor's principal value of largest size. A coupling is the size of eQVzz/h, for the isotope's tabulated quadrupole moment Q (Stone, IAEA, INDC(NDS)-0833, 2021). A site's number counts its element's sites in the structure's order.", "Spin–orbit coupling is left out, which can move the gradients at and beside Pt. In our tests it moved some heavy elements' by next to nothing, and Bi's in Bi₂Se₃ by over half.", "We haven't compared a gradient at Pt with measurement, so the known error doesn't cover it."], "caution": "Some of these results are doubtful; see the notes after them.", "values": {"sites": {"Sc1": {"Vzz_1e21_V_per_m2": -1.09, "asymmetry": 0.02, "isotope": "45Sc", "quadrupole_coupling_size_MHz": 5.82, "highest_NQR_line_MHz": 1.25}, "Sc2": {"Vzz_1e21_V_per_m2": -0.56, "asymmetry": 0.35, "isotope": "45Sc", "quadrupole_coupling_size_MHz": 2.98, "highest_NQR_line_MHz": 0.63}, "Pt": {"Vzz_1e21_V_per_m2": -13.3, "asymmetry": 0.03, "Vzz_axis": "at 39° to its shortest bond (to Si)"}, "Si1": {"Vzz_1e21_V_per_m2": 2.1, "asymmetry": 0.8}, "Si2": {"Vzz_1e21_V_per_m2": 2.12, "asymmetry": 0.35}}}, "structure": {"cell": {"a": 3.968, "b": 16.996, "c": 6.81}, "sites": [["Sc", "4c", 0, 0.0528, 0.25], ["Sc", "4c", 0, 0.8485, 0.25], ["Pt", "8f", 0, 0.3097, 0.5452], ["Si", "4c", 0, 0.2258, 0.25], ["Si", "8f", 0, 0.4401, 0.0746]], "relaxed_in": "r²SCAN", "starting_structure": "a calculated one from the Alexandria database"}, "ground_state": {"method": "r²SCAN", "program": "dft", "energy_above_hull_meV_per_atom": 74, "magnetic_order": "none"}, "notes_on_the_results": {"notes": ["Among the atoms of Pt, Vzz lies along 2 different directions.", "By Löwdin's projections in the DFT code, Pt's d orbitals hold 8.99 electrons, and dxy + dx²−y² − (dxz + dyz)/2 − dz² is +0.03, with z along the axis of Vzz. These counts move charge from anions to cations, so they compare only between sites with like neighbours, and to about 0.03 electron. A positive imbalance makes Vzz more positive, but uneven p orbitals, which aren't counted, often outweigh it.", "The gradient at Pt is what is left of large parts that cancel.", "At Sc1, Sc2, Si1 and Si2, a coarser mesh of k-points may change the gradient by up to a quarter, or by 0.04 × 10²¹ V/m² where it is small.", "Where the asymmetry is near 1, Vzz's sign and axis say little."]}, "run_times": {"this_property": ["r²SCAN single point with electric field gradients (14 atoms, 864 k-points): 3.9 min on 4 vCPUs (Intel Xeon).", "r²SCAN single point with electric field gradients on a coarser k-mesh as a check (14 atoms, 400 k-points): 62 s on 4 vCPUs (Intel Xeon).", "r²SCAN single point (14 atoms, 400 k-points): 12 s on 16 vCPUs (AMD EPYC).", "Together these used 23 vCPU-minutes."]}}